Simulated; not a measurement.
{"formula": "Ga2TaSbO8", "space_group": "Cmmm", "property": "relaxed structure and formation energy", "method": {"name": "r²SCAN", "program": "dft", "known_error": "On oxides and halides in our tests, it missed measured formation enthalpies by 0.07 eV per atom and volumes by 1% on average. Its competing phases and elements may have used any of our builds. Put on one zero, their energies agreed within 0.13 meV per atom in nine of ten, but about one magnetic run in fifty ended in another state."}, "notes": ["A learned potential took the relaxation's first steps, and DFT finished it. No distortion of lower symmetry was looked for, except any that an order of spins or orbitals brings, so the crystal may be unstable against one.", "The values with spin–orbit coupling rest on a further run, with no atom moved. All the others leave it out.", "The hull is built from a list of measured and predicted phases of these elements, in the same method. Most of those were relaxed by a learned potential and then loosely by DFT, which in a few left the potential's cell as it was.", "In our tests the cohesive energies of 22 transition metals missed by 0.4 eV per atom on average, and a compound carries its elements' errors in proportion.", "A label such as O1 counts that element's sites, in the structure's order.", "Our list of phases has no other structure of this formula, so none was compared.", "The gap in r²SCAN is typically 20 to 30% too narrow, by our tests."], "structure": {"cell": {"a": 6.42, "b": 6.611, "c": 6.118}, "sites": [["Ga", "4k", 0, 0, 0.2489], ["Ta", "2b", 0.5, 0, 0], ["Sb", "2c", 0.5, 0, 0.5], ["O", "4g", 0.1947, 0, 0], ["O", "4h", 0.195, 0, 0.5], ["O", "8n", 0, 0.3047, 0.2494]], "relaxed_in": "r²SCAN", "before_relaxation": {"source": "a calculated one from the Alexandria database", "space_group": "Cmmm", "cell": {"a": 6.498, "b": 6.728, "c": 6.182}, "sites": [["Ga", "4k", 0, 0, 0.2482], ["Ta", "2b", 0.5, 0, 0], ["Sb", "2c", 0.5, 0, 0.5], ["O", "4g", 0.1948, 0, 0], ["O", "4h", 0.1941, 0, 0.5], ["O", "8n", 0, 0.3062, 0.2483]]}}, "values": {"formation_energy_eV_per_atom": -2.2, "energy_above_hull_meV_per_atom": 43, "cohesive_energy_eV_per_atom": 5.44, "band_gap_eV": 2.35, "gap_is_direct": false, "least_direct_gap_eV": 2.44, "density_g_per_cm3": 7.29, "volume_Å3_per_atom": 10.82, "magnetic_order": "none", "formation_energy_with_spin_orbit_eV_per_atom": -2.195, "band_gap_with_spin_orbit_eV": 2.35, "least_direct_gap_with_spin_orbit_eV": 2.44, "dimensions_of_bonding": 3, "is_polar": false, "nearest_neighbours_Å": {"Sb–O": 1.96, "Ta–O": 1.96, "Ga–O": 1.97}, "neighbours": {"Ga": "6 O (2 at 1.97, 2 at 1.98 and 2 at 2.01 Å) [GaO₆ octahedron, angles 78 to 101°]", "Ta": "6 O (2 at 1.96 and 4 at 2.00 Å) [TaO₆ octahedron, angles 80 to 100°]", "Sb": "6 O (2 at 1.96 and 4 at 2.00 Å) [SbO₆ octahedron, angles 80 to 100°]", "O1": "1 Ta at 1.96 Å and 2 Ga at 1.97 Å", "O2": "1 Sb at 1.96 Å and 2 Ga at 1.98 Å", "O3": "1 Ta at 2.00 Å, 1 Sb at 2.00 Å and 1 Ga at 2.01 Å"}, "shortest_distances_of_other_pairs_Å": {"Ga–Ga": 3.05, "Ta–Sb": 3.06, "Ga–Ta": 3.55, "Ga–Sb": 3.56}, "lowest_mixture_of_other_formulas": [{"formula": "GaSbO4", "space_group": "I4_1md", "share_of_atoms": 0.5, "formation_energy_eV_per_atom": -1.797, "structure_is_from": "OQMD"}, {"formula": "GaTaO4", "space_group": "P2/c", "share_of_atoms": 0.5, "formation_energy_eV_per_atom": -2.687, "structure_is_by_analogy": true}], "energy_above_that_mixture_meV_per_atom": 43}, "notes_on_the_results": {"notes": ["Through its 6 O, Ga shares edges with 2 Ga, and corners with 4 Ta and 4 Sb. Through its 6 O, Ta shares edges with 2 Sb, and corners with 8 Ga. Through its 6 O, Sb shares edges with 2 Ta, and corners with 8 Ga.", "The formation energy is relative to α-Ga, bcc Ta, rhombohedral Sb and O₂ molecules.", "No moments survive from a start with parallel spins.", "The band gap is indirect, from Γ to the zone-boundary point k = (0, 1, 0). The least direct gap lies at Γ. Here k is in the reciprocal axes of the conventional cell."]}, "run_times": {"relaxation_and_ground_state": ["The learned potential PET-MAD, first guess at the structure, which DFT may not use (12 atoms): 12 s on 4 vCPUs (AMD EPYC).", "r²SCAN single point, 3 runs (12 atoms): from 8 s (54 k-points) to 14 s (300 k-points) on 4 vCPUs (AMD EPYC), summing to 33 s.", "r²SCAN relaxation (12 atoms, 72 k-points, 6 steps): 15 s on 4 vCPUs (AMD EPYC).", "r²SCAN single point with band energies, 2 runs (12 atoms, 72 k-points): 9 s (bands at 22 k-points) and 14 s (bands at 100 k-points) on 4 vCPUs (AMD EPYC).", "r²SCAN+SOC single point with band energies (12 atoms, 54 k-points, bands at 11 k-points): 16 s on 4 vCPUs (AMD EPYC).", "Together these used 6.6 vCPU-minutes."]}}